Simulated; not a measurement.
{"formula": "NaRhF6", "space_group": "C2/m", "property": "relaxed structure and formation energy", "method": {"name": "r²SCAN", "program": "dft", "known_error": "On oxides and halides in our tests, it missed measured formation enthalpies by 0.07 eV per atom and volumes by 1% on average. Its competing phases and elements may have used any of our builds. Put on one zero, their energies agreed within 0.13 meV per atom in nine of ten, but about one magnetic run in fifty ended in another state."}, "notes": ["A learned potential took the relaxation's first steps, and DFT finished it. No distortion of lower symmetry was looked for, except any that an order of spins or orbitals brings, so the crystal may be unstable against one.", "The hull is built from a list of measured and predicted phases of these elements, in the same method. Most of those were relaxed by a learned potential and then loosely by DFT, which in a few left the potential's cell as it was.", "In our tests the cohesive energies of 22 transition metals missed by 0.4 eV per atom on average, and a compound carries its elements' errors in proportion.", "A label such as F1 counts that element's sites, in the structure's order.", "The formation energy is relative to bcc Na, fcc Rh and F₂ molecules.", "The calculation leaves out spin–orbit coupling, which is strong on Rh, and can change or remove the moments, and with them the order and any gap.", "r²SCAN can choose the wrong magnetic order, or give one to a crystal that really has none."], "caution": "Some of these results are doubtful; see the notes after them.", "structure": {"cell": {"a": 9.351, "b": 5.889, "c": 5.469, "beta": 123.97}, "sites": [["Na", "2a", 0, 0, 0], ["Rh", "2d", 0, 0.5, 0.5], ["F", "4i", 0.2747, 0, 0.4122], ["F", "8j", 0.0627, 0.2744, 0.7801]], "relaxed_in": "r²SCAN", "before_relaxation": {"source": "a calculated one from the Open Quantum Materials Database", "space_group": "Fm-3m", "cell": {"a": 7.975}, "sites": [["Na", "4a", 0, 0, 0], ["Rh", "4b", 0.5, 0.5, 0.5], ["F", "24e", 0.2648, 0, 0]]}}, "values": {"formation_energy_eV_per_atom": -1.995, "energy_above_hull_meV_per_atom": 6, "cohesive_energy_eV_per_atom": 3.47, "band_gap_eV": 0.23, "gap_is_direct": false, "least_direct_gap_eV": 0.3, "density_g_per_cm3": 3.19, "volume_Å3_per_atom": 15.61, "magnetic_order": "ferromagnetic", "kind_of_order_is_decided_in_this_method": false, "net_moment_μB_per_formula_unit": 2.0, "dimensions_of_bonding": 3, "is_polar": false, "nearest_neighbours_Å": {"Rh–F": 1.86, "Na–F": 2.28}, "neighbours": {"Na": "6 F at 2.28 Å [NaF₆ octahedron]", "Rh": "6 F (4 at 1.86 and 2 at 1.88 Å) [RhF₆ octahedron]", "F1": "1 Rh at 1.88 Å and 1 Na at 2.28 Å", "F2": "1 Rh at 1.86 Å and 1 Na at 2.28 Å"}, "shortest_distances_of_other_pairs_Å": {"Na–Rh": 3.88}, "lowest_mixture_of_other_formulas": [{"formula": "Na2RhF6", "space_group": "P4_2/mnm", "share_of_atoms": 0.562, "formation_energy_eV_per_atom": -2.378, "structure_is_by_analogy": true}, {"formula": "RhF6", "space_group": "Pnma", "share_of_atoms": 0.438, "formation_energy_eV_per_atom": -1.424, "structure_is_from": "the Materials Project"}], "energy_above_that_mixture_meV_per_atom": -34}, "notes_on_the_results": {"notes": ["The crystal's relaxation began in space group Fm-3m with 8 atoms in the primitive cell, and didn't keep that symmetry.", "Through its 6 F, Na shares corners with 6 Rh. Through its 6 F, Rh shares corners with 6 Na.", "The crystal lies 6 meV per atom above another structure of this formula, one built by analogy with a form of LiRhF₆, in space group R-3. That structure has a formation energy of −2.001 eV per atom and 14.1 Å³ per atom, and is listed with 8 atoms in its primitive cell. On its own mesh of k-points, that structure's gap is 0.3 eV in r²SCAN (a full calculation may find another magnetic order, and a gap that differs by about 1 eV).", "The magnetic order is undecided, since the lowest states are too close to rank with confidence.", "The gap depends on the order: in r²SCAN and on the same k-points, another state, with opposed spins and no net moment, has a gap that is 0.15 eV wider.", "The band gap is indirect, from the zone-boundary point k = (0, 0, 0.5) to Γ. Both edges of the gap belong to the minority spin. The least direct gap within one spin lies at the zone-boundary point k = (0, 0, 0.5). Here k is in the reciprocal axes of the conventional cell.", "Without a U, the gap in r²SCAN of a compound with moments on an open d shell can be several times too narrow."]}, "run_times": {"relaxation_and_ground_state": ["The learned potential PET-MAD, first guess at the structure, which DFT may not use (8 atoms): 12 s on 4 vCPUs (AMD EPYC).", "r²SCAN single point, 8 runs (spin-polarised): from 6 s (8 atoms, 5×5×5 k-mesh, light settings) to 30 s (16 atoms, 108 k-points, light settings) on 4 vCPUs (Intel Xeon), summing to 2.0 min.", "r²SCAN relaxation (8 atoms, 7×7×7 k-mesh, spin-polarised, 5 steps): 15 s on 16 vCPUs (Intel Xeon).", "r²SCAN single point, 6 runs: from 5 s (8 atoms, 6×6×6 k-mesh, light settings) to 21 s (16 atoms, 150 k-points, spin-polarised) on 4 vCPUs (Intel Xeon), summing to 73 s.", "r²SCAN single point, 4 runs (spin-polarised): from 15 s (8 atoms, 320 k-points) to 34 s (32 atoms, 80 k-points) on 16 vCPUs (Intel Xeon), summing to 95 s.", "r²SCAN relaxation, 4 runs (spin-polarised): from 9 s (16 atoms, 64 k-points, 6 steps) to 91 s (32 atoms, 36 k-points, 24 steps) on 16 vCPUs, summing to 2.6 min.", "r²SCAN single point with band energies, 2 runs (8 atoms, 320 k-points, spin-polarised): 11 s (bands at 294 k-points) and 13 s (bands at 21 k-points) on 16 vCPUs.", "Together these used 92 vCPU-minutes."]}}